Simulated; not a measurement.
{"formula": "Ti2Rh3Ir3", "space_group": "Pmmm", "property": "relaxed structure and formation energy", "method": {"name": "r²SCAN", "program": "dft", "known_error": "On alloys and other crystals with few anions or none in our tests, it missed measured formation enthalpies by 0.05 eV per atom and volumes by 1.5% on average. Its competing phases and elements may have used any of our builds. Put on one zero, their energies agreed within 0.13 meV per atom in nine of ten, but about one magnetic run in fifty ended in another state."}, "notes": ["A learned potential took the relaxation's first steps, and DFT finished it. No distortion of lower symmetry was looked for, except any that an order of spins or orbitals brings, so the crystal may be unstable against one.", "The values with spin–orbit coupling rest on a further run, with no atom moved. All the others leave it out.", "The hull is built from a list of measured and predicted phases of these elements, in the same method. Most of those were relaxed by a learned potential and then loosely by DFT, which in a few left the potential's cell as it was.", "In our tests the cohesive energies of 22 transition metals missed by 0.4 eV per atom on average, and a compound carries its elements' errors in proportion.", "The states at the Fermi level are averaged over about 0.1 eV.", "A label such as Rh1 counts that element's sites, in the structure's order.", "The formation energy is relative to ω-Ti (lower in r²SCAN than its usual form), fcc Rh and fcc Ir."], "structure": {"cell": {"a": 3.833, "b": 3.834, "c": 7.681}, "sites": [["Ti", "2q", 0, 0, 0.2499], ["Rh", "1b", 0.5, 0, 0], ["Rh", "1d", 0.5, 0, 0.5], ["Rh", "1e", 0, 0.5, 0], ["Ir", "1g", 0, 0.5, 0.5], ["Ir", "2t", 0.5, 0.5, 0.25]], "relaxed_in": "r²SCAN", "before_relaxation": {"source": "a calculated one from the Open Quantum Materials Database", "space_group": "Pmmm", "cell": {"a": 3.854, "b": 3.858, "c": 7.719}, "sites": [["Ti", "2q", 0, 0, 0.2501], ["Rh", "1b", 0.5, 0, 0], ["Rh", "1d", 0.5, 0, 0.5], ["Rh", "1e", 0, 0.5, 0], ["Ir", "1g", 0, 0.5, 0.5], ["Ir", "2t", 0.5, 0.5, 0.2501]]}}, "values": {"formation_energy_eV_per_atom": -0.729, "energy_above_hull_meV_per_atom": 1, "cohesive_energy_eV_per_atom": 6.61, "band_gap_eV": 0.0, "states_at_fermi_level_per_eV_per_atom": 0.71, "unenhanced_sommerfeld_coefficient_mJ_per_K2_per_mol_of_atoms": 1.68, "density_g_per_cm3": 14.43, "volume_Å3_per_atom": 14.11, "magnetic_order": "none", "formation_energy_with_spin_orbit_eV_per_atom": -0.73, "band_gap_with_spin_orbit_eV": 0.0, "states_at_fermi_level_with_spin_orbit_per_eV_per_atom": 0.69, "dimensions_of_bonding": 3, "is_polar": false, "nearest_neighbours_Å": {"Rh–Ir": 2.71, "Rh–Rh": 2.71, "Ti–Ir": 2.71}, "neighbours": {"Ti": "6 Ir at 2.71 Å and 6 Rh at 2.71 Å [cuboctahedron]", "Rh1": "4 Rh at 2.71 Å, 4 Ti at 2.71 Å and 4 Ir at 2.71 Å [cuboctahedron]", "Rh2": "8 Ir at 2.71 Å and 4 Ti at 2.71 Å [cuboctahedron]", "Rh3": "4 Rh at 2.71 Å, 4 Ti at 2.71 Å and 4 Ir at 2.71 Å [cuboctahedron]", "Ir1": "4 Rh at 2.71 Å, 4 Ir at 2.71 Å and 4 Ti at 2.71 Å [cuboctahedron]", "Ir2": "4 Ti at 2.71 Å, 2 Ir at 2.71 Å and 6 Rh at 2.71 Å [cuboctahedron]"}, "shortest_distances_of_other_pairs_Å": {"Ti–Ti": 3.83}, "lowest_mixture_of_other_formulas": [{"formula": "TiRhIr2", "space_group": "P4/mmm", "share_of_atoms": 0.667, "formation_energy_eV_per_atom": -0.749, "structure_is_from": "OQMD"}, {"formula": "Ti2Rh5Ir", "space_group": "Pbam", "share_of_atoms": 0.333, "formation_energy_eV_per_atom": -0.692, "structure_is_from": "Alexandria"}], "energy_above_that_mixture_meV_per_atom": 1}, "notes_on_the_results": {"notes": ["No lower state came from starting with parallel or opposed spins."]}, "run_times": {"relaxation_and_ground_state": ["The learned potential PET-MAD, first guess at the structure, which DFT may not use (8 atoms): 10 s on 4 vCPUs (AMD EPYC).", "r²SCAN single point, 10 runs (8 atoms): from 9 s (320 k-points, light settings) to 24 s (294 k-points, spin-polarised, light settings) on 4 vCPUs (AMD EPYC), summing to 2.4 min.", "r²SCAN single point, 4 runs (16 atoms, 160 k-points, spin-polarised, light settings): 10 to 22 s each on 16 vCPUs (AMD EPYC), summing to 58 s.", "r²SCAN relaxation, 2 runs (8 atoms): 11 s (320 k-points, 5 steps) and 14 s (800 k-points, 3 steps) on 16 vCPUs (AMD EPYC).", "r²SCAN single point with band energies (8 atoms, 384 k-points, bands at 304 k-points): 9 s on 16 vCPUs (AMD EPYC).", "r²SCAN single point with density of states (8 atoms, 160 k-points, 1,280-point k-mesh for the density of states): 21 s on 4 vCPUs (AMD EPYC).", "r²SCAN+SOC single point with density of states (8 atoms, 160 k-points, 1,280-point k-mesh for the density of states): 25 s on 16 vCPUs (AMD EPYC).", "Together these used 43 vCPU-minutes."]}}